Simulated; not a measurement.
{"formula": "CeRuIn", "space_group": "C2/m", "property": "optical response and colour of a metal", "method": {"name": "r²SCAN", "program": "dft", "known_error": "In our tests on 21 metals, its reflectance near 633 nm missed the measured one by 4 percentage points in the median, but by 19 to 28 in copper, TiN and AuAl₂, and in an earlier test by 38 in VN."}, "notes": ["The spectrum is that of independent particles, without local fields or spin–orbit coupling. The free electrons' damping isn't calculated, but taken as 0.1 eV. The transitions between bands are smeared by 0.1 eV, and their lifetimes, which would smooth peaks and dips, are left out.", "A reflectance is a flat surface's at normal incidence, and the colour is that of its mirror reflection in daylight. They and ε are means over polarisations. The film is free-standing and has that mean ε, and the sunlight is AM1.5G. The sphere is far smaller than the wavelength, and a value for a range is a mean over photon energy.", "Correlation, which makes the electrons of a narrow f band heavier, is left out, so the real plasma energies are probably lower. r²SCAN misplaces the f levels of Ce, so the transitions from or to them are unreliable.", "The lowest plasmon is taken as the first energy at which ε₁ rises through zero with an ε₂ under 2, or under 5 if that zero is sharp. The strongest peak of energy loss can lie far higher. Over 8 eV ε₁ often grazes zero, so the plasmon can be many eV wide, and another zero could have counted. Its energy hasn't been tested against measurement.", "The remaining notes are on the crystal's structure and ground state.", "r²SCAN leaves the 4f electron of trivalent Ce at the Fermi level, which can make an insulator a metal. A partly filled 4f shell has several states in r²SCAN, and a calculation can end in one that is up to 0.1 eV per atom above the lowest."], "values": {"unscreened_plasma_energy_of_free_electrons_eV": 2.29, "least_unscreened_plasma_energy_over_polarisations_eV": 1.7, "polarisation_of_plasmon_and_onset": "in the direction in which the crystal conducts best", "lowest_plasmon_eV": 11.92, "interband_onset_eV": null, "reflectance_percent": {"450 nm": 45, "550 nm": 48, "633 nm": 49, "650 nm": 49}, "permittivity_at_633_nm": {"ε1": 5.8, "ε2": 18}, "interband_ε2": {"0.5 eV": 39, "0.75 eV": 35, "1 eV": 29, "1.25 eV": 24, "1.5 eV": 22, "2 eV": 18, "3 eV": 16, "5 eV": 9.3}, "colour_CIELAB": {"L*": 75, "a*": 0, "b*": 3, "C*": 3}, "sunlight_absorbed_by_an_opaque_piece_percent": 49, "daylight_through_a_10_nm_film_percent": 25, "width_of_hyperbolic_range_eV": 0.0, "absorption_of_a_small_sphere_in_water_um2_per_um3": {"400 to 700 nm": 15, "700 to 1350 nm": 5.3}, "mean_interband_ε2_from_800_to_2500_nm": 29}, "structure": {"cell": {"a": 11.959, "b": 4.867, "c": 4.903, "beta": 107.63}, "sites": [["Ce", "4i", 0.133, 0, 0.3423], ["Ru", "4i", 0.1933, 0, 0.818], ["In", "4i", 0.4212, 0, 0.1892]], "relaxed_in": "r²SCAN", "starting_structure": "a calculated one from the Alexandria database"}, "ground_state": {"method": "r²SCAN", "program": "dft", "energy_above_hull_meV_per_atom": 0, "magnetic_order": "none"}, "notes_on_the_results": {"notes": ["The free electrons' plasma energy is 2.29 eV (2.8 along b, 2.3 along c and 1.7 perpendicular to the bc plane). The plasmon is given for light polarised in the direction in which the crystal conducts best. That polarisation's ε₁ first rises through zero at 0.47 eV, but with an ε₂ of 44 that is too damped to count as a plasmon. The lowest zero that is sharp, or has little loss, is the plasmon at 11.92 eV.", "For light polarised in the direction in which the crystal conducts best, the ε₂ of the transitions between bands is already over 1 at 0.3 eV, the lowest energy that is looked at, so no onset is given. A clear window, in which it stays under 1 just above the plasmon, is looked for only where the plasmon lies under 5 eV.", "At 633 nm, depending on the polarisation, the reflectance runs from 45 to 51%, a contrast of 6 points.", "The absorption of a small sphere of it in water has no strong, clear peak between 0.5 and 5 eV, but rises to 55 μm² per μm³ by 5 eV. The sphere's plasmon needs ε₁ near −3.5 and a small ε₂.", "From 3.74 eV to 4.69 eV, ε₁ is negative for one polarisation and positive for another, and that is the widest of several such stretches. But to count as hyperbolic it has to be larger in size than ε₂ in both, and no such range is 0.05 eV wide. Within that stretch it comes nearest at 4.14 eV, where ε is −4.5 + 18i at 31° from c and 2.4 + 9.7i along b."]}, "run_times": {"this_property": ["r²SCAN single point with independent-particle optics (6 atoms, 480 k-points, 240-point k-mesh for the optics, 115 bands, k·p interpolation between the k-points): 2.8 min on 4 vCPUs (Intel Xeon)."]}}